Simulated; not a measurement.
{"formula": "PtCu5Al6", "space_group": "Immm", "property": "orbital make-up of the electronic states", "method": {"name": "r²SCAN, with Löwdin's projections of the states", "program": "our DFT code", "known_error": "In our tests on 61 crystals, our DFT code and VASP agreed within 0.05 eV on a centre and 1 point on a share nine times in ten, but another choice of orbitals often changes a share by 10 to 60% of itself, and typically moves a centre by 0.1 eV, or by 0.3 for an early metal's d and 0.7 for a metal's p."}, "notes": ["Our DFT code projects the states on free atoms' orbitals, made orthogonal by Löwdin's method, and our own script averages over energy, so counts and shares are approximate.", "A shell's centre is the mean energy of the middle 80% of its filled states, over all its element's atoms, and its marks are the means around their 10% and 90% points. Its count includes its share of the bonds, so a formally empty shell has one too.", "Energies are from the Fermi level, and states are counted down to −12 eV, or −17 for Al 3p. A shell may have gaps between its marks, so its centre is a mean and needn't be a level. Weight in a distant band can pull a mark far out, and the centre too.", "Densities of states are of both spins, and are converged to about 5%, except beside narrow peaks and in dips. Those at the Fermi level are averaged over about 0.1 eV, so beside a steep edge they take in its tail.", "These states are calculated without spin–orbit coupling, which would split Pt 5d."], "caution": "Some of these results are doubtful; see the notes after them.", "structure": {"cell": {"a": 4.255, "b": 5.862, "c": 12.665}, "sites": [["Pt", "2a", 0, 0, 0], ["Cu", "2d", 0.5, 0, 0.5], ["Cu", "4i", 0, 0, 0.3332], ["Cu", "4j", 0.5, 0, 0.1679], ["Al", "4h", 0, 0.243, 0.5], ["Al", "8l", 0, 0.2534, 0.1689]], "relaxed_in": "r²SCAN", "starting_structure": "a calculated one from the Alexandria database"}, "values": {"filled_shells": {"Pt 5d": {"electrons_per_atom": 9.1, "centre_eV": -5.17, "lower_mark_eV": -7.2, "upper_mark_eV": -2.8}, "Cu 3d": {"electrons_per_atom": 9.7, "centre_eV": -4.54, "lower_mark_eV": -5.7, "upper_mark_eV": -3.5}, "Al 3p": {"electrons_per_atom": 2.5, "centre_eV": -5.02, "lower_mark_eV": -9.2, "upper_mark_eV": -1.3}}, "states_at_the_fermi_level_per_eV_per_atom": 0.21, "mean_states_per_eV_per_atom_in_ranges_from_the_fermi_level": {"−1.5 to 0 eV": 0.21, "−0.3 to 0 eV": 0.18, "0 to 0.3 eV": 0.23, "0 to 1.5 eV": 0.33}, "shares_at_the_fermi_level_percent": {"Al 3p": 36, "Cu 3d": 10, "Pt 5d": 4, "the rest": 49}, "states_at_the_fermi_level_per_eV_per_atom_of_its_element": {"Pt 5d": 0.11, "Cu 3d": 0.051, "Al 3p": 0.15}}, "ground_state": {"method": "r²SCAN", "program": "our DFT code", "energy_above_hull_meV_per_atom": 69, "magnetic_order": "none"}, "notes_on_the_results": {"notes": ["Within 1.5 eV of the Fermi level the density of states, per eV and atom and averaged over about 0.1 eV, is highest (0.41) at +1.25 eV. Within 1.5 eV of the Fermi level it is lowest (0.18) at −0.15 eV.", "The rest of the states lies in shells that aren't named, such as most elements' outer s, or in no orbital, as between the atoms. At the Fermi level it is so large that the named shells are a poor description. Most metals' empty p shells aren't projected on, so their neighbours' counts and shares take in part of that weight."]}, "run_times": {"this_property": ["Our DFT code, r²SCAN single point with density of states (12 atoms, 9×9×9 k-mesh, 16×16×16 k-mesh for the density of states): 39 s on 16 vCPUs (AMD EPYC)."]}}